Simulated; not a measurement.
{"formula": "Cs2H2Te", "space_group": "C2/c", "property": "orbital make-up of the electronic states", "method": {"name": "r²SCAN+rVV10, with Löwdin's projections of the states", "program": "our DFT code", "known_error": "In our tests on 61 crystals, our DFT code and VASP agreed within 0.05 eV on a centre and 1 point on a share nine times in ten, but another choice of orbitals often changes a share by 10 to 60% of itself, and typically moves a centre by 0.1 eV, or by 0.3 for an early metal's d and 0.7 for a metal's p."}, "notes": ["Our DFT code projects the states on free atoms' orbitals, made orthogonal by Löwdin's method, and our own script averages over energy, so counts and shares are approximate.", "A shell's centre is the mean energy of the middle 80% of its filled states, over all its element's atoms, and its marks are the means around their 10% and 90% points. Its count includes its share of the bonds, so a formally empty shell has one too.", "Energies are from the valence-band top, and states are counted down to −12 eV, or −17 for Cs 5p, Te 5s and Te 5p. A shell may have gaps between its marks, so its centre is a mean and needn't be a level. Weight in a distant band can pull a mark far out, and the centre too.", "The shares of the highest filled and the lowest empty state are means over any states that are degenerate with them. Those within 0.3 eV can differ, since a flatter band nearby can outweigh that state.", "The empty d shell of Cs isn't projected on, so the other atoms' shares take in part of that weight.", "These states are calculated without spin–orbit coupling, which would split Cs 5p and Te 5p.", "The remaining notes are on the crystal's structure and ground state.", "The gap in r²SCAN+rVV10 is typically 20 to 30% too narrow, by our tests.", "With spin–orbit coupling a gap in r²SCAN+rVV10 is usually too narrow, so it needn't be nearer the real one than the gap without."], "caution": "Some of these results are doubtful; see the notes after them.", "values": {"filled_shells": {"Cs 5p": {"electrons_per_atom": 6.0, "centre_eV": -8.54, "lower_mark_eV": -9.0, "upper_mark_eV": -8.1}, "H 1s": {"electrons_per_atom": 1.0, "centre_eV": -7.28, "lower_mark_eV": -7.8, "upper_mark_eV": -7.2}, "Te 5s": {"electrons_per_atom": 1.8, "centre_eV": -8.78, "lower_mark_eV": -9.5, "upper_mark_eV": -8.0}, "Te 5p": {"electrons_per_atom": 5.4, "centre_eV": -0.28, "lower_mark_eV": -0.5, "upper_mark_eV": -0.1}}, "shares_within_0.3_eV_of_the_valence_band_top_percent": {"Te 5p": 91, "the rest": 9}, "shares_within_0.3_eV_of_the_conduction_band_bottom_percent": {"H 1s": 24, "Te 5s": 3, "Te 5p": 2, "the rest": 71}, "shares_of_the_highest_filled_state_percent": {"Te 5p": 95, "the rest": 5}, "shares_of_the_lowest_empty_state_percent": {"H 1s": 24, "Te 5s": 4, "Te 5p": 1, "the rest": 70}}, "structure": {"cell": {"a": 10.992, "b": 6.208, "c": 10.745, "beta": 110.89}, "sites": [["Cs", "8f", 0.1278, 0.2291, 0.1287], ["H", "8f", 0.2245, 0.2923, 0.4851], ["Te", "4e", 0, 0.7247, 0.25]], "relaxed_in": "r²SCAN+rVV10", "starting_structure": "a calculated one from the Alexandria database"}, "ground_state": {"method": "r²SCAN+rVV10", "program": "our DFT code", "energy_above_hull_meV_per_atom": 0, "magnetic_order": "none"}, "notes_on_the_results": {"notes": ["The highest energy at which Cs 5p holds most of the states is −7.89 eV, and the next band begins 0.50 eV above that.", "The rest of the states lies in shells that aren't named, such as most elements' outer s, or in no orbital, as between the atoms. At the conduction-band bottom it is so large that the named shells are a poor description. Most metals' empty p shells aren't projected on, so their neighbours' counts and shares take in part of that weight."]}, "run_times": {"this_property": ["Our DFT code, r²SCAN+rVV10 single point with density of states (10 atoms, 5×5×5 k-mesh, 11×11×11 k-mesh for the density of states): 65 s on 16 vCPUs (Intel Xeon)."]}}